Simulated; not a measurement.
{"formula": "Sr5Zr3F22", "space_group": "P2_12_12", "property": "Bader charges", "method": {"name": "r²SCAN, with Bader's analysis of the density", "program": "our DFT code", "known_error": "In our tests on over 100 crystals, our DFT code's and VASP's mean charges of an element differed by 0.01 e in the median, and by about 0.3 e at most, in perchlorates, where our DFT code's match a calculation with all the electrons."}, "notes": ["Sites are numbered by element in the order of the structure's list, and are given only where an element's atoms differ by 0.05 e or more.", "A Bader charge is not an oxidation state: in a salt it's usually smaller, and in an alloy it also counts how the atoms share the space.", "Our own script averages the atoms' charges, and gives any maximum of the density on a bond between two like atoms of a non-metal or metalloid to those atoms.", "The remaining notes are on the crystal's structure and ground state.", "The gap of a halide in r²SCAN is typically 25 to 35% too narrow, by our tests."], "structure": {"cell": {"a": 7.643, "b": 10.334, "c": 10.256}, "sites": [["Sr", "2a", 0, 0, 0.0216], ["Sr", "2a", 0, 0, 0.461], ["Sr", "2b", 0, 0.5, 0.9371], ["Sr", "4c", 0.2358, 0.7058, 0.2529], ["Zr", "2b", 0, 0.5, 0.5386], ["Zr", "4c", 0.2463, 0.788, 0.7751], ["F", "4c", 0.0112, 0.7987, 0.8759], ["F", "4c", 0.0281, 0.3425, 0.1237], ["F", "4c", 0.0639, 0.158, 0.2923], ["F", "4c", 0.0672, 0.8471, 0.635], ["F", "4c", 0.088, 0.3895, 0.3702], ["F", "4c", 0.0906, 0.6104, 0.7073], ["F", "4c", 0.2121, 0.3916, 0.6005], ["F", "4c", 0.2139, 0.6069, 0.4735], ["F", "4c", 0.2163, 0.9832, 0.8313], ["F", "4c", 0.2369, 0.8873, 0.1143], ["F", "4c", 0.2409, 0.1541, 0.0737]], "relaxed_in": "r²SCAN", "starting_structure": "a measured one from the Crystallography Open Database"}, "values": {"mean_charges_e": {"Sr": 1.74, "Zr": 2.91, "F": -0.79}, "charges_of_unlike_sites_e": {"F1": -0.78, "F2": -0.79, "F3": -0.8, "F4": -0.79, "F5": -0.78, "F6": -0.79, "F7": -0.78, "F8": -0.79, "F9": -0.8, "F10": -0.84, "F11": -0.78}, "mean_basin_volumes_Å3": {"Sr": 16.0, "Zr": 9.4, "F": 13.5}}, "ground_state": {"method": "r²SCAN", "program": "our DFT code", "energy_above_hull_meV_per_atom": 0, "magnetic_order": "none"}, "run_times": {"this_property": ["Our DFT code, r²SCAN single point with Bader charges (60 atoms, 54 k-points): 64 s on 16 vCPUs (AMD EPYC)."]}}